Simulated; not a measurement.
{"material": "VPt on H-terminated diamond(110)", "family": "contacts to diamond", "design": {"semiconductor": "diamond", "face": "(110)", "contact": "VPt", "termination": "H"}, "name": "VPt on H-terminated diamond(110)", "semiconductor": "diamond", "semiconductor_face": "(110)", "contact": "VPt", "contact_structure": "relaxed from COD 1538690", "contact_space_group": "P4/mmm", "spin": "none, so any magnetic order is left out", "terminating_element": "H", "segregated_element": null, "method": "Periodic cells of alternating semiconductor and contact, each with two interfaces and its own orientation of the contact, which takes the strain. The learned potential PET-MAD chose each cell's endings and arrangement. Our DFT code then relaxed all but the semiconductor's middle in r²SCAN (PAW, 480 eV). A barrier joins r²SCAN's Fermi level to the bulk's HSE06 band edges through the electrostatic potential in that middle, with spin–orbit coupling in the valence edge. It and the interface energy are means of the cell's two interfaces. The interface energy is against the bulk semiconductor and the strained contact, whose strain energy is the learned potential's, at the chemical potentials given, which are in the middle of any range that is left free, and against the pure element for any added atoms. That with no reservoir has each cell at the potentials that favour it least, of those that the two crystals allow. A relaxation has settled once its forces are under 0.12 eV/Å and the next step promises under 0.03 eV, or once they are under 0.35 eV/Å and two steps have gained under 0.03 eV.", "check_against_measurements": {"summary": "This method failed its comparison with measurements on such contacts. Against published hole barriers of 38 contacts on bare or terminated diamond, it was 0.62 eV off (root mean square), and 0.31 eV too high on average. The difference between two contacts or terminations was 0.66 eV off, which ties with the 0.67 eV of predicting none. Compounds and interface energies are unchecked. That comparison came before terminated faces were made to keep their order, and a rerun of most of those cases was no better. The calculated gap is 5.30 eV, against a measured 5.47 (as quoted by Baumann and Nemanich, Journal of Applied Physics 83, 2072, 1998). So these values are this method's, and aren't known to be a real contact's.", "properties": {}}, "notes": ["with one cell, the barrier is that of the arrangement found, and another search could give a different one", "every interface is clean and at 0 K; the search lets the outer 3 to 4 Å of each crystal mix, which for a reactive metal can take up most or all of the contact, as that may be only 11 Å thick", "the search is short and can miss the lowest arrangement, and the barriers have no image lowering or band bending", "the k-mesh is shifted to leave out the zone's centre, so states at a band's very edge aren't sampled; a negative barrier means that the Fermi level lies in the band, and its size is rough", "VASP supplied the band edges' small steps from the k-mesh to the true extrema, and the spin–orbit shift", "each face has one terminating atom for each of its outer atoms, and the search favoured arrangements that keep that layer on it under the contact"], "caution": "Some of these results are doubtful; see the notes after them.", "electron_barrier_eV": 4.85, "hole_barrier_eV": 0.45, "hse06_band_gap_eV": 5.3, "interface_energy_J_per_m2": 0.54, "interface_energy_with_no_reservoir_J_per_m2": 1.2, "values_are": "means over the cells", "cells_without_a_result": 0, "barrier_standard_error_eV": 0.14, "barrier_standard_error_is": "from the 0.14 eV by which such a contact's cells usually scatter", "chemical_potentials_against_the_elements_eV": {"C": 0.0, "V": -0.62, "Pt": -0.62}, "cells": [{"contact_face": "(001)", "contact_strains_percent": [4.8, -1.1], "area_angstrom2": 44.8, "formula": "C160H20Pt24V18", "electron_barrier_eV": 4.85, "hole_barrier_eV": 0.45, "interface_energy_J_per_m2": 0.54, "k_mesh": [4, 4, 1], "largest_force_eV_per_angstrom": 0.161, "relaxation_settled": true, "thickest_mixed_layer_angstrom": 0.0, "contact_atoms": 42, "contact_atoms_over_3.6_angstrom_from_the_semiconductors": 42, "structure_from_the_learned_potential": {"lattice_angstrom": [[-5.035, 3.561, 0.0], [-2.518, -7.121, 0.0], [1.185, 2.105, 37.775]], "species": ["V", "V", "V", "V", "V", "V", "Pt", "Pt", "Pt", "Pt", "Pt", "Pt", "H", "H", "H", "H", "H", "H", "H", "H", "H", "H", "C", "C", "C", "C", "C", "C", "C", "C", "C", "C", "C", "C", "C", "C", "C", "C", "C", "C", "C", "C", "C", "C", "C", "C", "C", "C", "C", "C", "C", "C", "C", "C", "C", "C", "C", "C", "C", "C", "C", "C", "C", "C", "C", "C", "C", "C", "C", "C", "C", "C", "C", "C", "C", "C", "C", "C", "C", "C", "C", "C", "C", "C", "C", "C", "C", "C", "C", "C", "C", "C", "C", "C", "C", "C", "C", "C", "C", "C", "C", "C", "C", "C", "C", "C", "C", "C", "C", "C", "C", "C", "C", "C", "C", "C", "C", "C", "C", "C", "C", "C", "C", "C", "C", "C", "C", "C", "C", "C", "C", "C", "C", "C", "C", "C", "C", "C", "C", "C", "C", "C", "C", "C", "C", "C", "C", "C", "C", "C", "C", "C", "C", "C", "C", "C", "C", "C", "C", "C", "C", "C", "C", "C", "C", "C", "C", "C", "C", "C", "C", "C", "C", "C", "C", "C", "C", "C", "C", "C", "C", "C", "H", "H", "H", "H", "H", "H", "H", "H", "H", "H", "Pt", "Pt", "Pt", "Pt", "Pt", "Pt", "V", "V", "V", "V", "V", "V", "Pt", "Pt", "Pt", "Pt", "Pt", "Pt", "V", "V", "V", "V", "V", "V", "Pt", "Pt", "Pt", "Pt", "Pt", "Pt"], "cartesian_positions_angstrom": [[-4.977, 0.11, -15.049], [-3.722, -2.264, -15.048], [-2.46, 1.297, -15.047], [-6.235, -3.45, -15.048], [-1.2, -1.075, -15.046], [-2.462, -4.636, -15.047], [-4.348, 1.891, -13.324], [-3.087, -0.48, -13.322], [-5.606, -1.668, -13.324], [-1.83, -2.854, -13.322], [-3.088, -6.415, -13.32], [-4.347, -4.042, -13.321], [-2.513, -3.887, -10.332], [-2.515, -0.319, -10.323], [-5.042, -0.322, -10.329], [-1.253, -2.353, -10.333], [-5.032, 3.241, -10.324], [-6.291, -2.354, -10.333], [-5.037, -3.885, -10.325], [-3.784, -5.916, -10.325], [-3.78, -2.346, -10.333], [-3.772, 1.218, -10.331], [-2.517, -4.474, -9.411], [-2.515, -0.913, -9.405], [-5.04, -0.912, -9.409], [-5.033, 2.649, -9.407], [-6.296, -1.768, -9.41], [-1.255, -1.767, -9.41], [-5.036, -4.474, -9.404], [-3.778, -5.324, -9.406], [-3.779, -1.764, -9.408], [-3.776, 1.796, -9.404], [-1.259, -2.676, -8.182], [-3.776, -2.678, -8.18], [-5.035, -3.56, -8.182], [-2.518, -7.118, -8.18], [-2.517, -3.56, -8.184], [-3.777, 0.883, -8.18], [-6.292, -2.678, -8.183], [-5.036, 0.002, -8.182], [-1.26, 0.883, -8.18], [-2.518, 0.0, -8.179], [-3.777, -1.785, -6.923], [-1.258, -1.783, -6.924], [-5.035, 2.67, -6.923], [-3.778, 1.775, -6.923], [-5.036, -4.452, -6.924], [-6.295, -1.785, -6.927], [-2.517, -4.451, -6.922], [-2.519, -0.892, -6.92], [-3.776, -5.344, -6.923], [-5.037, -0.893, -6.926], [-5.037, -3.564, -5.664], [-7.551, -3.563, -5.663], [-2.52, -3.564, -5.662], [-2.516, -0.004, -5.663], [-3.774, 0.888, -5.663], [-1.261, -2.674, -5.667], [-3.778, -2.672, -5.662], [-5.035, -0.003, -5.667], [-6.294, -2.669, -5.666], [-1.258, 0.888, -5.664], [-5.037, 2.669, -4.403], [-5.036, -4.451, -4.404], [-2.517, -4.455, -4.405], [-5.035, -0.888, -4.404], [-2.518, -0.89, -4.405], [-1.26, -1.78, -4.409], [-3.776, 1.783, -4.406], [-3.778, -5.34, -4.405], [-3.777, -1.777, -4.405], [-6.292, -1.779, -4.407], [-2.518, 0.0, -3.147], [-3.777, -2.67, -3.147], [-5.036, -3.561, -3.147], [-3.777, 0.89, -3.147], [0.0, 0.0, -3.147], [-1.259, -2.67, -3.147], [-2.518, -3.561, -3.147], [-1.259, 0.89, -3.147], [-5.036, 0.0, -3.147], [-6.294, -2.67, -3.147], [-3.777, -5.341, -1.888], [-2.518, -0.89, -1.888], [-3.777, -1.78, -1.888], [-5.036, -4.451, -1.888], [-6.294, -1.78, -1.888], [-5.036, 2.67, -1.888], [-1.259, -1.78, -1.888], [-2.518, -4.451, -1.888], [-3.777, 1.78, -1.888], [-5.036, -0.89, -1.888], [-2.518, -3.561, -0.629], [-1.259, 0.89, -0.629], [-2.518, 0.0, -0.629], [-3.777, -2.67, -0.629], [-5.036, 0.0, -0.629], [-6.294, -2.67, -0.629], [0.0, 0.0, -0.629], [-1.259, -2.67, -0.629], [-5.036, -3.561, -0.629], [-3.777, 0.89, -0.629], [-1.259, -1.78, 0.629], [-2.518, -4.451, 0.629], [-3.777, -5.341, 0.629], [-2.518, -0.89, 0.629], [-3.777, 1.78, 0.629], [-5.036, -0.89, 0.629], [-6.294, -1.78, 0.629], [-5.036, 2.67, 0.629], [-3.777, -1.78, 0.629], [-5.036, -4.451, 0.629], [0.0, 0.0, 1.888], [-1.259, -2.67, 1.888], [-2.518, -3.561, 1.888], [-1.259, 0.89, 1.888], [-5.036, -3.561, 1.888], [-3.777, 0.89, 1.888], [-5.036, 0.0, 1.888], [-6.294, -2.67, 1.888], [-2.518, 0.0, 1.888], [-3.777, -2.67, 1.888], [-6.294, -1.78, 3.147], [-5.036, 2.67, 3.147], [-1.259, -1.78, 3.147], [-2.518, -4.451, 3.147], [-3.777, -1.78, 3.147], [-5.036, -4.451, 3.147], [-3.777, 1.78, 3.147], [-5.036, -0.89, 3.147], [-3.777, -5.341, 3.147], [-2.518, -0.89, 3.147], [-2.518, -0.001, 4.406], [-3.777, 0.886, 4.407], [-5.034, -3.563, 4.404], [-2.518, -3.562, 4.41], [-3.776, -2.674, 4.407], [-6.294, -2.677, 4.405], [-5.034, -0.002, 4.404], [-1.258, 0.885, 4.406], [-7.553, -3.563, 4.407], [-1.258, -2.675, 4.405], [-3.778, 1.778, 5.664], [-3.776, -1.781, 5.665], [-5.034, -4.453, 5.665], [-2.517, -0.892, 5.664], [-6.296, -1.783, 5.664], [-3.772, -5.343, 5.667], [-5.036, -0.89, 5.664], [-5.034, 2.67, 5.663], [-1.256, -1.783, 5.667], [-2.516, -4.451, 5.666], [-3.777, -2.669, 6.925], [-3.776, 0.891, 6.926], [-3.775, -6.234, 6.927], [-5.034, -3.564, 6.926], [-6.293, -2.672, 6.923], [-5.035, -0.002, 6.925], [-2.517, -0.001, 6.924], [-1.256, -2.67, 6.927], [-5.035, 3.556, 6.925], [-2.515, -3.561, 6.923], [-3.777, 1.782, 8.186], [-3.774, -5.339, 8.183], [-3.775, -1.776, 8.185], [-6.291, -1.78, 8.182], [-5.035, -4.458, 8.182], [-2.516, -4.457, 8.182], [-2.517, -0.892, 8.186], [-5.035, -0.895, 8.182], [-5.036, 2.664, 8.186], [-1.26, -1.777, 8.185], [-5.035, -3.544, 9.412], [-2.515, -3.547, 9.414], [-3.775, 0.871, 9.411], [-5.033, 0.019, 9.411], [-3.775, -2.69, 9.412], [-6.295, -2.691, 9.409], [-1.259, 0.869, 9.408], [-2.518, 0.021, 9.414], [-2.519, -7.102, 9.41], [-1.258, -2.689, 9.414], [-5.032, -4.134, 10.33], [-3.768, 1.457, 10.333], [-2.509, -4.142, 10.331], [-6.29, -2.106, 10.331], [-5.032, -0.572, 10.329], [-3.778, -2.104, 10.336], [-3.772, -5.667, 10.331], [-1.254, -2.106, 10.338], [-5.032, 2.984, 10.326], [-2.514, -0.571, 10.333], [-4.422, -5.492, 13.303], [-0.646, -0.744, 13.303], [-3.163, -1.932, 13.304], [-1.905, -4.304, 13.303], [-4.422, 0.443, 13.306], [-5.681, -3.118, 13.305], [-2.534, -6.086, 15.027], [-1.274, -2.524, 15.028], [-3.794, -3.715, 15.027], [-5.052, -1.339, 15.028], [-3.792, 2.22, 15.028], [-2.534, -0.155, 15.028], [-4.419, -5.495, 16.966], [-0.642, -0.747, 16.966], [-4.419, 0.44, 16.967], [-3.16, -1.934, 16.966], [-1.902, -4.308, 16.966], [-5.678, -3.121, 16.966], [-2.534, -0.157, 18.877], [-1.275, -2.531, 18.877], [-5.052, -1.344, 18.877], [-3.793, -3.718, 18.877], [-2.534, -6.091, 18.877], [-3.792, 2.217, 18.877], [-4.42, -5.496, 20.792], [-0.644, -0.748, 20.791], [-4.42, 0.439, 20.792], [-3.162, -1.935, 20.791], [-1.903, -4.309, 20.791], [-5.679, -3.122, 20.792]]}, "structure_relaxed_in_r2scan": {"lattice_angstrom": [[-5.035, 3.561, 0.0], [-2.518, -7.121, 0.0], [1.185, 2.063, 37.429]], "species": ["V", "V", "V", "V", "V", "V", "Pt", "Pt", "Pt", "Pt", "Pt", "Pt", "H", "H", "H", "H", "H", "H", "H", "H", "H", "H", "C", "C", "C", "C", "C", "C", "C", "C", "C", "C", "C", "C", "C", "C", "C", "C", "C", "C", "C", "C", "C", "C", "C", "C", "C", "C", "C", "C", "C", "C", "C", "C", "C", "C", "C", "C", "C", "C", "C", "C", "C", "C", "C", "C", "C", "C", "C", "C", "C", "C", "C", "C", "C", "C", "C", "C", "C", "C", "C", "C", "C", "C", "C", "C", "C", "C", "C", "C", "C", "C", "C", "C", "C", "C", "C", "C", "C", "C", "C", "C", "C", "C", "C", "C", "C", "C", "C", "C", "C", "C", "C", "C", "C", "C", "C", "C", "C", "C", "C", "C", "C", "C", "C", "C", "C", "C", "C", "C", "C", "C", "C", "C", "C", "C", "C", "C", "C", "C", "C", "C", "C", "C", "C", "C", "C", "C", "C", "C", "C", "C", "C", "C", "C", "C", "C", "C", "C", "C", "C", "C", "C", "C", "C", "C", "C", "C", "C", "C", "C", "C", "C", "C", "C", "C", "C", "C", "C", "C", "C", "C", "H", "H", "H", "H", "H", "H", "H", "H", "H", "H", "Pt", "Pt", "Pt", "Pt", "Pt", "Pt", "V", "V", "V", "V", "V", "V", "Pt", "Pt", "Pt", "Pt", "Pt", "Pt", "V", "V", "V", "V", "V", "V", "Pt", "Pt", "Pt", "Pt", "Pt", "Pt"], "cartesian_positions_angstrom": [[-4.972, 0.157, -14.83], [-3.719, -2.218, -14.829], [-2.46, 1.343, -14.831], [-6.239, -3.404, -14.831], [-1.194, -1.029, -14.83], [-2.462, -4.59, -14.829], [-4.346, 1.936, -13.056], [-3.087, -0.437, -13.056], [-5.606, -1.623, -13.058], [-1.828, -2.81, -13.055], [-3.089, -6.37, -13.054], [-4.348, -3.996, -13.056], [-2.514, -3.885, -10.34], [-2.522, -0.328, -10.345], [-5.039, -0.325, -10.342], [-1.263, -2.349, -10.342], [-5.032, 3.236, -10.34], [-6.292, -2.351, -10.345], [-5.038, -3.887, -10.349], [-3.777, -5.905, -10.344], [-3.778, -2.35, -10.336], [-3.772, 1.21, -10.345], [-2.517, -4.472, -9.417], [-2.52, -0.913, -9.417], [-5.037, -0.911, -9.419], [-5.033, 2.648, -9.417], [-6.295, -1.763, -9.421], [-1.259, -1.761, -9.418], [-5.038, -4.471, -9.422], [-3.777, -5.32, -9.419], [-3.779, -1.763, -9.414], [-3.776, 1.796, -9.42], [-1.261, -2.675, -8.188], [-3.778, -2.676, -8.184], [-5.038, -3.558, -8.19], [-2.519, -7.119, -8.187], [-2.519, -3.559, -8.188], [-3.776, 0.884, -8.189], [-6.296, -2.675, -8.19], [-5.036, 0.002, -8.188], [-1.26, 0.889, -8.187], [-2.516, 0.002, -8.188], [-3.777, -1.782, -6.923], [-1.26, -1.782, -6.925], [-5.037, 2.669, -6.924], [-3.776, 1.778, -6.928], [-5.037, -4.451, -6.928], [-6.295, -1.783, -6.928], [-2.518, -4.451, -6.925], [-2.519, -0.89, -6.926], [-3.777, -5.341, -6.922], [-5.038, -0.891, -6.924], [-5.036, -3.564, -5.667], [-7.552, -3.561, -5.666], [-2.521, -3.56, -5.667], [-2.519, 0.0, -5.668], [-3.778, 0.89, -5.669], [-1.26, -2.672, -5.667], [-3.78, -2.67, -5.665], [-5.036, -0.002, -5.665], [-6.293, -2.67, -5.667], [-1.259, 0.889, -5.666], [-5.036, 2.67, -4.406], [-5.036, -4.452, -4.407], [-2.519, -4.45, -4.408], [-5.037, -0.891, -4.406], [-2.516, -0.889, -4.408], [-1.259, -1.781, -4.408], [-3.777, 1.779, -4.409], [-3.776, -5.341, -4.407], [-3.776, -1.779, -4.407], [-6.297, -1.78, -4.408], [-2.518, 0.0, -3.147], [-3.777, -2.67, -3.147], [-5.036, -3.561, -3.147], [-3.777, 0.89, -3.147], [0.0, 0.0, -3.147], [-1.259, -2.67, -3.147], [-2.518, -3.561, -3.147], [-1.259, 0.89, -3.147], [-5.036, 0.0, -3.147], [-6.294, -2.67, -3.147], [-3.777, -5.341, -1.888], [-2.518, -0.89, -1.888], [-3.777, -1.78, -1.888], [-5.036, -4.451, -1.888], [-6.294, -1.78, -1.888], [-5.036, 2.67, -1.888], [-1.259, -1.78, -1.888], [-2.518, -4.451, -1.888], [-3.777, 1.78, -1.888], [-5.036, -0.89, -1.888], [-2.518, -3.561, -0.629], [-1.259, 0.89, -0.629], [-2.518, 0.0, -0.629], [-3.777, -2.67, -0.629], [-5.036, 0.0, -0.629], [-6.294, -2.67, -0.629], [0.0, 0.0, -0.629], [-1.259, -2.67, -0.629], [-5.036, -3.561, -0.629], [-3.777, 0.89, -0.629], [-1.259, -1.78, 0.629], [-2.518, -4.451, 0.629], [-3.777, -5.341, 0.629], [-2.518, -0.89, 0.629], [-3.777, 1.78, 0.629], [-5.036, -0.89, 0.629], [-6.294, -1.78, 0.629], [-5.036, 2.67, 0.629], [-3.777, -1.78, 0.629], [-5.036, -4.451, 0.629], [0.0, 0.0, 1.888], [-1.259, -2.67, 1.888], [-2.518, -3.561, 1.888], [-1.259, 0.89, 1.888], [-5.036, -3.561, 1.888], [-3.777, 0.89, 1.888], [-5.036, 0.0, 1.888], [-6.294, -2.67, 1.888], [-2.518, 0.0, 1.888], [-3.777, -2.67, 1.888], [-6.294, -1.78, 3.147], [-5.036, 2.67, 3.147], [-1.259, -1.78, 3.147], [-2.518, -4.451, 3.147], [-3.777, -1.78, 3.147], [-5.036, -4.451, 3.147], [-3.777, 1.78, 3.147], [-5.036, -0.89, 3.147], [-3.777, -5.341, 3.147], [-2.518, -0.89, 3.147], [-2.52, 0.0, 4.406], [-3.779, 0.889, 4.409], [-5.038, -3.562, 4.408], [-2.521, -3.561, 4.408], [-3.779, -2.669, 4.408], [-6.297, -2.668, 4.409], [-5.037, -0.002, 4.408], [-1.26, 0.89, 4.408], [-7.555, -3.56, 4.408], [-1.26, -2.671, 4.407], [-3.782, 1.78, 5.668], [-3.777, -1.782, 5.669], [-5.041, -4.45, 5.669], [-2.518, -0.889, 5.667], [-6.297, -1.779, 5.669], [-3.781, -5.34, 5.668], [-5.037, -0.891, 5.669], [-5.039, 2.672, 5.668], [-1.26, -1.782, 5.667], [-2.521, -4.451, 5.667], [-3.78, -2.67, 6.93], [-3.782, 0.89, 6.928], [-3.783, -6.229, 6.928], [-5.039, -3.561, 6.927], [-6.3, -2.67, 6.926], [-5.04, -0.001, 6.927], [-2.523, -0.001, 6.927], [-1.263, -2.668, 6.927], [-5.041, 3.561, 6.928], [-2.52, -3.562, 6.928], [-3.784, 1.782, 8.191], [-3.781, -5.338, 8.192], [-3.779, -1.778, 8.192], [-6.299, -1.778, 8.191], [-5.042, -4.453, 8.192], [-2.523, -4.454, 8.192], [-2.522, -0.892, 8.191], [-5.039, -0.894, 8.19], [-5.04, 2.669, 8.191], [-1.261, -1.777, 8.191], [-5.039, -3.54, 9.422], [-2.521, -3.541, 9.423], [-3.783, 0.871, 9.423], [-5.041, 0.019, 9.421], [-3.781, -2.691, 9.423], [-6.3, -2.693, 9.419], [-1.267, 0.87, 9.423], [-2.524, 0.02, 9.422], [-2.526, -7.102, 9.424], [-1.264, -2.689, 9.421], [-5.036, -4.123, 10.347], [-3.783, 1.46, 10.345], [-2.517, -4.128, 10.349], [-6.3, -2.103, 10.342], [-5.038, -0.567, 10.344], [-3.774, -2.104, 10.348], [-3.779, -5.669, 10.351], [-1.262, -2.101, 10.343], [-5.045, 2.991, 10.348], [-2.522, -0.565, 10.346], [-4.42, -5.495, 13.125], [-0.643, -0.748, 13.126], [-3.164, -1.933, 13.126], [-1.904, -4.307, 13.125], [-4.421, 0.44, 13.128], [-5.68, -3.121, 13.127], [-2.529, -6.087, 14.903], [-1.275, -2.527, 14.901], [-3.795, -3.715, 14.902], [-5.055, -1.341, 14.903], [-3.788, 2.22, 14.902], [-2.532, -0.155, 14.9], [-4.421, -5.495, 16.826], [-0.645, -0.747, 16.826], [-4.421, 0.44, 16.826], [-3.162, -1.934, 16.826], [-1.904, -4.308, 16.826], [-5.68, -3.121, 16.827], [-2.532, -0.154, 18.752], [-1.275, -2.527, 18.752], [-5.052, -1.341, 18.752], [-3.792, -3.715, 18.752], [-2.533, -6.088, 18.752], [-3.791, 2.22, 18.752], [-4.421, -5.495, 20.678], [-0.645, -0.747, 20.68], [-4.421, 0.44, 20.678], [-3.162, -1.934, 20.678], [-1.904, -4.308, 20.678], [-5.68, -3.121, 20.677]]}}], "notes_on_the_results": {"notes": ["at hole barriers under 0.59 eV the Fermi level is inside r²SCAN's own valence band, whose holes may hold the barrier up", "the search could add or remove atoms at the chemical potentials given, as if from a reservoir, and the interface energy includes what that gained; had the two crystals been their only source, with pure elements left over, the same cells would give 1.20 J/m², or less if those elements reacted in turn"]}, "run_times": ["structure search with the learned potential PET-MAD, 3 runs (222 to 272 atoms): 1,460 to 2,055 s each on 16 vCPUs (AMD EPYC).", "r²SCAN relaxation in our DFT code (222 atoms): 534 s on 16 vCPUs (AMD EPYC).", "r²SCAN single point in our DFT code (222 atoms): 890 s on 16 vCPUs (AMD EPYC)."]}